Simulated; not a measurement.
{"material": "amorphous SiO₂/largely crystalline HfO₂ with an oxide layer of U, at 10.9×10¹⁴ cations/cm²", "family": "thinner and thicker dipole layers between amorphous silica and largely crystalline hafnia", "design": {"dopant": "U", "codopant": null, "share": 50, "cations": 12}, "added_cations_1e14_per_cm2": {"U": 10.88}, "method": "Learned potentials made this structure. NEP89 quenched the two films, and PET-MAD relaxed them, and then, with every mass set to 25 u, melted the middle of the stack at 5000 K, held it at 3200 K for 4.5 ps, cooled it to 1400 K in 9 ps and then to 100 K, and relaxed it. r²SCAN at 500 eV (PAW, Γ point, dipole correction) then relaxed it for up to 12 steps, towards 0.12 eV/Å. Atoms tagged 0 stayed where the potentials put them, and those tagged 2 moved as one body. The undoped stacks' and crystalline oxides' values were calculated beforehand in the DFT code, with the same PAW files. A threshold shift is the vacuum step of a blank, which is the same stack with a layer of HfO₂, less this stack's. The blank's layer has as many cations as this one. What HSE06 adds to the blank is taken from a blank with eight. No cell was tested for whether bonds still join the silica to the hafnia.", "check_against_measurements": "At this dose the method failed its check. With La, Al and Y, mean shifts from the blank were 0.37 V off, where predicting no shift gives 0.29, though the three came out in the measured order. From the stack with no layer, which wasn't the check's zero, they were 0.20 V off. The measured values were interpolated or scaled from other doses, and the other elements and quantities are unchecked at this one. No measured shift was compared for U.", "limits": "There is no silicon channel, gate metal or fixed charge, and the layer was put at the interface by hand. The potentials have no explicit long-range electrostatics. PET-MAD's energies favour large dipoles more than r²SCAN's do, so it probably exaggerates differences between layers. The slab's free faces can set its gap. The melt's height is fixed by an assumed volume for each oxide, which the added thickness mostly repeats.", "note": "This is one small glass. Its step scatters from glass to glass by 0.6 to 1.2 V, depending on the layer, so only the mean of many is a prediction. A state's shares are as the DFT code divides it among the atoms, and another division would give other shares.", "zero_of_the_shifts": "The blank only adds HfO₂ to HfO₂, which should shift nothing, yet its vacuum step lies 0.41 ± 0.05 V from that of the stack with no layer, for an unknown cause. So the zero of these shifts is unsure by about that much, and those from the blank were mostly more negative than the measured ones. This layer's mean shift is negative from the blank and positive from the stack with no layer, so the calculation doesn't show which way it moves a threshold.", "threshold_shift_of_all_cells_V": {"mean": -0.301, "standard_error": 0.068, "cells": 117, "mean_from_the_stack_with_no_layer": 0.096}, "r2SCAN": {"vacuum_step_hafnia_less_silica_eV": -0.467, "slab_gap_eV": 1.436, "highest_filled_state_shares": {"Si": 0.0, "O": 0.95, "Hf": 0.05, "U": 0.0}, "lowest_empty_state_shares": {"Si": 0.0, "O": 0.09, "Hf": 0.0, "U": 0.91}, "threshold_shift_V": -1.19, "largest_force_left_eV_per_angstrom": 0.909, "dopants": {"U": {"effective_coordination_number": 4.07, "oxygen_bond_angstrom": 1.982, "share_of_its_oxygens_on_Si": 0.02, "share_of_its_oxygens_on_Hf": 0.45}}, "Si_O_Si_bridges": 47, "oxygens_on_one_Si": 2, "O_O_bonds": 0}, "structure_from_the_learned_potentials": {"cell_angstrom": [10.5, 10.5, 33.0], "elements": "Si O Si Si Si O O O O Si O O Si O O O O O Si O O Si O O Si Si O Si O Si O O O O Si O O Si O Si O O O Si Si O Si Si Si O Si O O O Si O O O O O O O O Si O O O O O Si O O Hf O Hf O O O O O O Hf O O O Hf Hf O Hf O O Hf Hf Hf O O Hf O Hf O O Hf Hf Hf O Hf O O O Hf O O Hf Hf Hf O O O O O O Hf O O Hf O O O O O O O O O O Hf O O Hf Hf O O O O O O O U O O O O O O O O U O O O U O U O O U U U O O O O O O O O O U U O O O O U O O O U O O O U", "tags": "000010011100010000011100110110011101101110000110110000111001101111001000221212122212212122222111211121122122221122122121122111222221111112111111111111111111111111111111111111111111111111111111", "positions_angstrom": [[8.664, 9.329, 6.435], [10.185, 8.838, 6.374], [7.684, 6.596, 6.288], [7.259, 2.282, 8.714], [7.97, 8.976, 11.793], [2.057, 10.131, 6.356], [5.978, 1.662, 7.92], [2.728, 5.758, 11.83], [4.746, 7.426, 12.106], [2.787, 2.384, 9.27], [9.453, 3.037, 5.441], [3.985, 9.291, 7.831], [4.941, 5.082, 6.461], [10.234, 0.058, 9.582], [10.035, 4.465, 7.69], [1.264, 8.725, 8.42], [8.048, 9.364, 7.955], [1.68, 3.224, 8.488], [7.469, 8.053, 8.755], [3.77, 9.756, 12.741], [3.59, 7.321, 9.77], [2.176, 9.973, 12.433], [6.226, 5.941, 5.945], [8.746, 0.332, 5.825], [5.247, 4.339, 9.378], [4.004, 6.424, 11.093], [8.416, 2.32, 7.599], [9.203, 0.884, 10.54], [4.178, 3.14, 9.503], [5.539, 1.998, 6.375], [4.389, 0.881, 6.104], [0.338, 6.322, 12.726], [0.115, 8.097, 10.659], [7.799, 1.32, 9.874], [3.386, 0.126, 7.146], [2.016, 2.259, 10.693], [0.477, 4.558, 10.178], [2.026, 5.938, 6.309], [8.782, 10.378, 11.724], [4.978, 9.024, 11.954], [6.749, 3.708, 9.306], [6.88, 1.986, 5.452], [7.811, 8.13, 5.687], [4.512, 8.522, 9.133], [0.859, 4.606, 8.604], [9.904, 2.242, 11.066], [0.712, 3.169, 11.049], [1.22, 8.806, 6.798], [1.582, 5.315, 12.893], [5.071, 5.292, 10.657], [9.922, 4.499, 6.062], [8.8, 5.603, 5.666], [1.813, 5.718, 7.91], [5.887, 7.891, 8.614], [0.068, 7.834, 12.26], [1.029, 3.794, 12.507], [1.399, 8.378, 19.34], [4.932, 5.23, 8.065], [3.539, 5.602, 5.843], [1.984, 9.896, 10.788], [1.192, 8.76, 12.963], [0.9, 5.006, 5.545], [4.882, 9.492, 10.387], [0.793, 9.335, 9.836], [7.827, 8.24, 10.332], [8.993, 8.063, 12.729], [4.967, 3.49, 6.151], [1.839, 7.519, 6.056], [1.688, 0.828, 13.11], [8.409, 1.913, 6.028], [7.998, 6.759, 7.903], [3.024, 1.074, 8.389], [6.087, 5.178, 26.033], [7.198, 3.428, 25.742], [4.237, 10.438, 23.441], [9.92, 10.425, 25.545], [1.31, 1.307, 17.282], [7.529, 1.678, 27.556], [5.98, 1.69, 23.882], [4.72, 1.675, 27.508], [9.919, 3.42, 25.541], [3.422, 10.425, 27.131], [5.786, 6.921, 21.982], [1.95, 10.424, 25.739], [7.2, 10.43, 25.743], [2.574, 2.072, 21.356], [0.835, 1.675, 26.022], [0.682, 5.196, 23.968], [0.837, 8.675, 26.024], [2.278, 8.676, 27.554], [2.278, 1.678, 27.548], [8.674, 3.425, 27.129], [0.837, 5.174, 26.023], [7.177, 5.475, 22.355], [9.026, 4.862, 22.726], [2.486, 6.585, 16.64], [6.088, 8.679, 26.031], [3.405, 1.845, 23.322], [10.047, 6.77, 23.379], [6.044, 5.17, 23.974], [4.671, 10.428, 25.548], [4.265, 7.101, 23.413], [9.825, 1.178, 20.229], [8.674, 10.427, 27.131], [7.531, 5.176, 27.559], [7.035, 1.464, 22.145], [9.972, 1.676, 27.501], [4.721, 5.176, 27.507], [1.949, 6.925, 25.741], [6.084, 1.678, 26.032], [1.244, 3.362, 21.962], [8.27, 7.972, 20.485], [3.423, 6.924, 27.133], [3.42, 3.425, 27.132], [9.95, 10.409, 23.352], [9.917, 6.924, 25.541], [4.721, 8.675, 27.504], [0.503, 1.551, 23.918], [2.278, 5.175, 27.553], [1.188, 1.382, 20.089], [7.391, 5.906, 14.994], [8.677, 6.925, 27.132], [7.531, 8.681, 27.558], [6.426, 3.526, 22.125], [10.368, 3.429, 23.272], [9.835, 9.886, 18.754], [4.67, 6.925, 25.548], [9.972, 5.173, 27.498], [4.67, 3.425, 25.549], [1.95, 3.427, 25.736], [9.973, 8.67, 27.5], [2.072, 9.602, 15.693], [3.216, 8.765, 23.717], [9.099, 1.906, 22.14], [5.784, 8.706, 23.85], [6.864, 8.732, 22.08], [7.997, 10.228, 23.031], [7.199, 6.929, 25.748], [9.371, 2.124, 16.395], [4.629, 3.597, 23.408], [5.248, 0.424, 18.356], [8.143, 7.283, 23.0], [0.559, 2.492, 15.003], [0.279, 8.638, 23.847], [8.209, 3.093, 15.106], [3.502, 7.815, 21.302], [7.845, 3.959, 17.564], [8.709, 7.283, 15.494], [10.475, 3.891, 17.161], [9.959, 5.865, 15.497], [9.704, 3.47, 20.07], [6.484, 2.218, 20.008], [9.755, 0.249, 15.982], [3.701, 2.737, 13.266], [2.64, 3.544, 16.558], [3.537, 5.258, 23.425], [6.631, 4.058, 16.029], [7.79, 0.196, 20.353], [2.008, 4.978, 14.397], [5.28, 4.044, 14.866], [5.454, 3.81, 19.804], [2.903, 10.245, 18.492], [9.218, 4.94, 19.073], [7.734, 8.745, 15.211], [0.541, 5.816, 18.723], [3.472, 9.12, 19.963], [1.328, 5.243, 16.708], [2.259, 2.546, 14.268], [5.85, 8.676, 20.123], [7.26, 1.256, 16.645], [4.17, 7.867, 18.461], [10.285, 9.945, 21.398], [6.037, 5.99, 17.33], [7.138, 8.743, 17.806], [3.432, 2.45, 19.334], [0.098, 6.901, 21.421], [6.514, 9.262, 12.438], [6.127, 7.261, 18.737], [3.532, 1.805, 17.516], [8.593, 6.491, 18.173], [7.24, 5.219, 20.199], [3.724, 1.321, 15.727], [3.067, 0.026, 21.517], [10.114, 8.189, 19.965], [5.631, 10.475, 21.926], [4.069, 3.462, 21.413], [10.365, 8.078, 16.682], [0.836, 9.857, 17.017], [5.253, 3.192, 17.695], [8.998, 1.679, 18.407], [4.641, 5.441, 19.575], [7.203, 0.423, 18.38]]}, "structure_after_r2SCAN": {"cell_angstrom": [10.5, 10.5, 33.0], "elements": "Si O Si Si Si O O O O Si O O Si O O O O O Si O O Si O O Si Si O Si O Si O O O O Si O O Si O Si O O O Si Si O Si Si Si O Si O O O Si O O O O O O O O Si O O O O O Si O O Hf O Hf O O O O O O Hf O O O Hf Hf O Hf O O Hf Hf Hf O O Hf O Hf O O Hf Hf Hf O Hf O O O Hf O O Hf Hf Hf O O O O O O Hf O O Hf O O O O O O O O O O Hf O O Hf Hf O O O O O O O U O O O O O O O O U O O O U O U O O U U U O O O O O O O O O U U O O O O U O O O U O O O U", "tags": "000010011100010000011100110110011101101110000110110000111001101111001000221212122212212122222111211121122122221122122121122111222221111112111111111111111111111111111111111111111111111111111111", "positions_angstrom": [[8.664, 9.329, 6.435], [10.185, 8.838, 6.374], [7.684, 6.596, 6.288], [7.259, 2.282, 8.714], [7.984, 8.988, 11.791], [2.057, 10.131, 6.356], [5.978, 1.662, 7.92], [2.793, 5.726, 11.846], [4.753, 7.456, 12.104], [2.801, 2.393, 9.263], [9.453, 3.037, 5.441], [3.985, 9.291, 7.831], [4.941, 5.082, 6.461], [10.246, 0.085, 9.568], [10.035, 4.465, 7.69], [1.264, 8.725, 8.42], [8.048, 9.364, 7.955], [1.68, 3.224, 8.488], [7.469, 8.053, 8.755], [3.764, 9.79, 12.732], [3.595, 7.321, 9.776], [2.174, 10.043, 12.412], [6.226, 5.941, 5.945], [8.746, 0.332, 5.825], [5.263, 4.348, 9.376], [4.033, 6.431, 11.096], [8.416, 2.32, 7.599], [9.226, 0.906, 10.544], [4.195, 3.147, 9.484], [5.539, 1.998, 6.375], [4.389, 0.881, 6.104], [0.418, 6.353, 12.66], [0.118, 8.133, 10.66], [7.82, 1.341, 9.881], [3.386, 0.126, 7.146], [2.063, 2.287, 10.698], [0.505, 4.555, 10.188], [2.026, 5.938, 6.309], [8.804, 10.383, 11.714], [4.98, 9.055, 11.95], [6.762, 3.715, 9.292], [6.88, 1.986, 5.452], [7.811, 8.13, 5.687], [4.512, 8.522, 9.133], [0.859, 4.606, 8.604], [9.947, 2.247, 11.089], [0.757, 3.178, 11.08], [1.22, 8.806, 6.798], [1.633, 5.329, 12.91], [5.109, 5.309, 10.653], [9.922, 4.499, 6.062], [8.8, 5.603, 5.666], [1.813, 5.718, 7.91], [5.887, 7.891, 8.614], [0.09, 7.865, 12.258], [1.092, 3.802, 12.543], [1.958, 8.731, 19.652], [4.932, 5.23, 8.065], [3.539, 5.602, 5.843], [1.998, 9.917, 10.771], [1.172, 8.845, 12.966], [0.9, 5.006, 5.545], [4.878, 9.504, 10.38], [0.799, 9.36, 9.828], [7.834, 8.238, 10.335], [9.016, 8.088, 12.749], [4.967, 3.49, 6.151], [1.839, 7.519, 6.056], [1.703, 0.949, 13.013], [8.409, 1.913, 6.028], [7.998, 6.759, 7.903], [3.024, 1.074, 8.389], [6.51, 5.529, 26.217], [7.622, 3.779, 25.926], [4.668, 10.771, 23.646], [10.343, 10.776, 25.729], [1.13, 1.775, 17.428], [7.952, 2.03, 27.74], [6.396, 2.064, 24.059], [5.143, 2.026, 27.692], [10.342, 3.772, 25.725], [3.846, 10.776, 27.315], [6.263, 7.313, 22.076], [2.373, 10.775, 25.923], [7.623, 10.781, 25.927], [2.886, 2.453, 21.606], [1.258, 2.026, 26.206], [1.081, 5.533, 24.159], [1.26, 9.026, 26.208], [2.701, 9.027, 27.738], [2.701, 2.029, 27.732], [9.098, 3.776, 27.313], [1.26, 5.525, 26.207], [7.599, 5.84, 22.505], [9.446, 5.238, 22.863], [2.771, 6.892, 16.561], [6.511, 9.03, 26.215], [3.803, 2.162, 23.508], [10.477, 7.128, 23.6], [6.502, 5.533, 24.134], [5.094, 10.779, 25.732], [4.734, 7.484, 23.549], [10.167, 1.464, 20.41], [9.097, 10.778, 27.315], [7.954, 5.527, 27.743], [7.421, 1.808, 22.34], [10.395, 2.027, 27.685], [5.144, 5.528, 27.691], [2.372, 7.276, 25.925], [6.507, 2.029, 26.216], [1.602, 3.798, 22.129], [8.785, 8.088, 20.562], [3.846, 7.275, 27.317], [3.844, 3.776, 27.316], [10.362, 10.752, 23.565], [10.34, 7.275, 25.725], [5.144, 9.026, 27.688], [0.92, 1.904, 24.058], [2.701, 5.526, 27.737], [1.525, 1.687, 20.334], [7.608, 6.131, 15.39], [9.1, 7.276, 27.316], [7.954, 9.032, 27.742], [6.827, 3.902, 22.261], [10.745, 3.796, 23.458], [10.299, 10.139, 18.968], [5.093, 7.277, 25.732], [10.396, 5.524, 27.682], [5.093, 3.776, 25.733], [2.373, 3.778, 25.92], [10.396, 9.022, 27.684], [1.881, 10.398, 15.496], [3.64, 9.112, 23.865], [9.476, 2.257, 22.273], [6.224, 9.05, 24.002], [7.372, 9.108, 22.245], [8.403, 10.608, 23.279], [7.622, 7.28, 25.932], [9.547, 2.351, 16.683], [5.064, 3.955, 23.598], [5.312, 0.689, 19.013], [8.593, 7.666, 23.16], [0.498, 2.599, 15.054], [0.707, 9.0, 24.052], [8.25, 3.203, 15.42], [4.074, 8.352, 21.409], [7.958, 4.055, 17.862], [8.927, 7.649, 15.589], [10.536, 4.356, 17.187], [10.235, 6.291, 15.343], [10.012, 3.755, 20.08], [6.815, 2.449, 20.22], [9.708, 0.423, 16.304], [3.733, 2.71, 13.535], [2.644, 3.934, 16.812], [4.016, 5.631, 23.542], [6.752, 4.318, 16.246], [8.172, 0.37, 20.655], [2.046, 5.043, 14.432], [5.432, 4.407, 15.048], [5.799, 4.075, 19.981], [2.976, 10.655, 18.27], [9.455, 5.2, 19.064], [7.77, 8.945, 15.243], [0.73, 6.239, 18.814], [4.023, 9.669, 20.035], [1.473, 5.683, 16.682], [2.22, 2.517, 14.409], [6.394, 9.089, 20.218], [7.17, 1.343, 17.09], [4.585, 8.276, 18.689], [10.632, 10.226, 21.599], [6.179, 6.231, 17.658], [7.444, 8.939, 17.913], [3.594, 2.913, 19.602], [0.691, 7.304, 21.718], [6.524, 9.285, 12.424], [6.527, 7.498, 18.994], [3.511, 2.206, 17.815], [8.759, 6.654, 18.054], [7.569, 5.55, 20.307], [3.79, 1.69, 16.056], [3.509, 0.402, 21.577], [10.676, 8.457, 20.206], [6.037, 10.804, 22.119], [4.485, 3.725, 21.623], [10.698, 8.301, 16.813], [0.999, 10.22, 17.12], [5.337, 3.496, 17.878], [9.107, 1.821, 18.653], [4.971, 5.704, 19.882], [7.353, 0.557, 18.759]]}, "run_times": ["melt and quench of 2 cells with the learned potential PET-MAD, 64 runs (192 atoms): 3,184 to 7,906 s each on 4 vCPUs (AMD EPYC, Intel Xeon).", "r²SCAN relaxation, 128 runs (192 atoms): 1,016 to 10,690 s each on 16 vCPUs (AMD EPYC, Intel Xeon).", "HSE06 single point, 4 runs (192 atoms): 844 to 1,442 s each on 16 vCPUs (AMD EPYC)."]}